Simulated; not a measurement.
{"material": "amorphous Ge₃₃Te₄₇Se₂₀", "nominal_atomic_percent": {"Ge": 33.0, "Se": 20.0, "Te": 47.0}, "how_its_cells_were_made": "A learned potential (a NEP) cooled 6 melts of about 100 atoms (starting temperature 1200 K) at 0.7 K/ps, under 0.3 GPa, and another, PET-MAD, annealed them. VASP, in r²SCAN+rVV10 without spin, then relaxed each glass's atoms and volume at 0 K. The melts were cooled under a load, which was chosen to bring six trial glasses near their measured densities. So fast a quench leaves more disorder than a real glass has, and the composition may really crystallise or unmix.", "cell": "Number 1 of 6. One cell's values scatter about the glass's.", "atoms_in_the_cell": {"Ge": 33, "Se": 20, "Te": 47}, "structure": {"method": "A learned potential's quench, last relaxed in r²SCAN+rVV10 by our DFT code.", "cubic_cell_side_angstrom": 14.899, "positions_angstrom": {"Ge": [[11.43, 7.28, 1.5], [10.44, 5.51, 8.44], [7.65, 11.22, 0.0], [1.14, 1.91, 1.64], [11.42, 10.4, 14.52], [9.85, 8.53, 7.83], [1.72, 5.55, 4.99], [0.32, 7.25, 14.26], [6.49, 4.55, 10.34], [12.25, 10.81, 5.76], [11.62, 6.57, 12.67], [2.8, 9.86, 13.19], [0.4, 2.82, 9.33], [9.0, 1.55, 10.92], [7.85, 4.44, 13.81], [14.78, 6.56, 10.31], [13.59, 14.21, 0.56], [10.3, 5.33, 10.95], [2.85, 5.38, 8.58], [14.72, 11.63, 12.06], [6.53, 10.07, 8.75], [4.31, 11.87, 1.08], [8.4, 0.27, 3.84], [14.76, 0.27, 11.35], [6.82, 4.46, 3.88], [11.4, 13.47, 11.66], [12.36, 14.26, 4.32], [4.13, 1.88, 3.8], [5.7, 8.39, 14.79], [9.62, 2.81, 5.84], [4.36, 11.28, 5.92], [12.74, 3.25, 3.83], [5.2, 13.09, 4.42]], "Se": [[10.38, 3.48, 3.64], [3.6, 7.7, 13.78], [0.77, 9.43, 11.93], [4.42, 4.2, 4.2], [11.17, 3.44, 7.55], [7.2, 9.4, 13.29], [8.6, 6.54, 7.34], [7.41, 3.6, 6.04], [11.93, 13.08, 6.35], [12.81, 0.2, 12.81], [12.91, 11.96, 10.51], [3.47, 13.35, 2.74], [13.95, 4.71, 8.89], [2.19, 5.72, 10.82], [1.76, 1.53, 3.93], [7.61, 2.71, 9.32], [9.5, 0.49, 6.12], [2.23, 10.97, 0.33], [13.41, 8.31, 0.67], [11.93, 7.41, 8.24]], "Te": [[0.7, 5.57, 1.52], [13.5, 2.61, 1.41], [4.41, 11.14, 11.63], [6.12, 9.34, 6.27], [9.77, 10.01, 5.7], [3.54, 12.31, 8.15], [11.58, 7.19, 4.11], [8.89, 9.78, 9.87], [0.67, 11.84, 6.68], [7.54, 12.6, 3.48], [11.56, 9.08, 12.14], [7.45, 2.7, 1.86], [5.4, 5.86, 8.38], [1.71, 13.3, 11.52], [5.19, 1.13, 1.54], [2.61, 3.81, 0.59], [13.32, 10.57, 3.36], [2.14, 10.39, 4.83], [13.64, 5.48, 4.89], [14.02, 0.61, 8.89], [6.24, 12.66, 8.8], [7.65, 0.75, 13.03], [5.08, 1.23, 12.18], [5.71, 13.08, 14.21], [13.44, 1.44, 5.49], [7.96, 6.33, 11.64], [8.01, 6.8, 2.77], [2.16, 7.28, 6.95], [10.95, 3.0, 11.87], [13.91, 11.63, 14.54], [14.47, 13.1, 3.22], [1.32, 14.83, 0.0], [10.08, 14.48, 9.6], [1.16, 2.48, 11.82], [13.94, 5.37, 12.72], [2.47, 2.95, 7.77], [4.7, 8.77, 10.12], [9.58, 9.09, 1.61], [9.91, 12.52, 13.64], [2.11, 7.37, 3.07], [5.04, 3.95, 12.46], [10.64, 14.35, 2.45], [10.62, 5.3, 14.82], [5.2, 0.47, 5.7], [13.92, 9.81, 7.53], [6.31, 5.89, 0.73], [5.85, 9.97, 2.1]]}}, "density": {"method": "The volume that VASP's r²SCAN+rVV10 gave after the learned potential's quench.", "known_error": "It was about 4% under the measured density in 32 chalcogenide glasses and films.", "g_per_cm3": 5.01}, "thermal_conductivity": {"method": "Calculated by the harmonic theory of Allen and Feldman, in r²SCAN+rVV10 without spin, by our plane-wave PAW DFT code. That relaxed the cell's atoms again at its volume, to 0.003 eV/Å, and found its force constants by perturbation theory, at 300 eV and Γ. They were interpolated to 4×4×4 wavevectors. The long-ranged forces of the Born charges are left out in this cell, and the levels there are smeared by 0.05 eV. A mode's diffusivity sums its couplings to the others by the heat flux, and we gave that sum's delta function a Gaussian's standard deviation of 0.31 meV, which is four spacings of the lower half of the modes. The modes have Bose–Einstein statistics, and the structure is frozen at every temperature. Anharmonicity, the long free paths of sound waves, any electrons' heat and a film's interfaces are left out.", "known_error": "It usually reads low, and it failed its check on changes. For about 35 chalcogenide glasses and films at room temperature, it gave a median of about 0.75 of the measured value, and 0.6 to 1.15 for eight in ten. Most bulk selenides read about 0.7, as did Ge₂Sb₂Te₅, the best-measured film, while one laboratory's films and two Te-rich glasses mostly read high. It followed the changes among bulk Ge–Ga–Se glasses, but among like tellurides it did worse than assuming none. Other temperatures are unchecked, and many such glasses soften or crystallise below 600 K.", "at_300_k_w_per_m_k": 0.14, "along_x_y_and_z_at_300_k_w_per_m_k": [0.151, 0.154, 0.115], "by_temperature_w_per_m_k": {"100 K": 0.131, "150 K": 0.136, "200 K": 0.139, "250 K": 0.14, "300 K": 0.14, "400 K": 0.141, "500 K": 0.141, "600 K": 0.141}, "notes_on_the_results": {"cautions": ["Its response to a field was very uneven, or off by over 10% by the program's estimate, so it was run again without the field."]}}, "run_times": ["r²SCAN+rVV10 relaxation, perturbation theory with a field and Allen–Feldman sums in our DFT code (100 atoms): 2,495 s on 16 vCPUs (AMD EPYC).", "r²SCAN+rVV10 relaxation, perturbation theory and Allen–Feldman sums in our DFT code (100 atoms): 2,743 s on 16 vCPUs (AMD EPYC)."]}